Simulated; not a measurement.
{"formula": "SbN2Te2", "space_group": "C2/m", "property": "Mössbauer parameters", "of": {"nucleus": "121Sb"}, "method": {"name": "r²SCAN+rVV10", "program": "dft", "known_error": "In our tests its isomer shifts missed 16 measured ones by 0.5 mm/s on average, and its quadrupole couplings missed 83 measured ones of various elements, three of them Sb's, by 10% in the median."}, "notes": ["The parameters are for atoms at rest. Velocities are for the γ ray of 37.13 keV. The coupling is eQVzz, for the ground level's tabulated quadrupole moment Q of −543 mb (Stone, IAEA, INDC(NDS)-0833, 2021).", "The isomer shift is against InSb, from the density at the nucleus by a straight line that is fitted to the measured shifts of 16 sites. In our tests that line put InSb itself at +0.47 mm/s, and not at zero. How well it ranks similar crystals hasn't been tested.", "Spin–orbit coupling is left out, which can move the gradients at and beside Sb and Te. In our tests it moved some heavy elements' by next to nothing, and Bi's in Bi₂Se₃ by over half."], "caution": "The crystal's structure or ground state is in some doubt; see the notes after the results.", "structure": {"cell": {"a": 7.053, "b": 4.077, "c": 11.292, "beta": 114.27}, "sites": [["Sb", "2a", 0, 0, 0], ["N", "4i", 0.4386, 0.5, 0.5178], ["Te", "4i", 0.4504, 0, 0.1777]], "relaxed_in": "r²SCAN+rVV10", "starting_structure": "a calculated one from the Alexandria database"}, "values": {"sites": {"Sb": {"isomer_shift_mm_per_s": -3.38, "quadrupole_coupling_mm_per_s": -1.71, "Vzz_1e21_V_per_m2": 3.91, "asymmetry": 0.01, "Vzz_axis": "at 52° to its shortest bond (to Te)"}}}, "ground_state": {"method": "r²SCAN+rVV10", "program": "dft", "energy_above_hull_meV_per_atom": 75, "magnetic_order": "none"}, "notes_on_the_results": {"notes": ["By Löwdin's projections, Sb's valence shell holds 1.79 s and 2.81 p electrons, of which the p orbital along the axis of Vzz holds 0.91 electrons, and the two across it 0.95 each on average. These counts move charge from anions to cations, so they compare only between sites with like neighbours, and to about 0.03 electron. In our tests an imbalance of under 0.2 electron followed the gradient poorly. In a few test crystals an s electron was worth about −19 mm/s of shift, and a p electron +1.", "The remaining notes are on the crystal's structure and ground state.", "The crystal's relaxation moved far from the starting structure."]}, "run_times": {"this_property": ["r²SCAN+rVV10 single point with electric field gradients, 2 runs (5 atoms): 9 s (1,280 k-points) and 28 s (2,800 k-points) on 16 vCPUs.", "r²SCAN+rVV10 single point (5 atoms, 576 k-points): 6 s on 16 vCPUs (AMD EPYC).", "Together these used 11 vCPU-minutes."]}}